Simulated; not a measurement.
{"formula": "Sc4NiZn3", "space_group": "P4/mmm", "property": "optical response and colour of a metal", "method": {"name": "r²SCAN", "program": "dft", "known_error": "In our tests on 21 metals, its reflectance near 633 nm missed the measured one by 4 percentage points in the median, but by 19 to 28 in copper, TiN and AuAl₂, and in an earlier test by 38 in VN."}, "notes": ["The spectrum is that of independent particles, without local fields or spin–orbit coupling. The free electrons' damping isn't calculated, but taken as 0.1 eV. The transitions between bands are smeared by 0.1 eV, and their lifetimes, which would smooth peaks and dips, are left out.", "A reflectance is a flat surface's at normal incidence, and the colour is that of its mirror reflection in daylight. They and ε are means over polarisations. The film is free-standing and has that mean ε, and the sunlight is AM1.5G. The sphere is far smaller than the wavelength, and a value for a range is a mean over photon energy.", "The lowest plasmon is taken as the first energy at which ε₁ rises through zero with an ε₂ under 2, or under 5 if that zero is sharp. The strongest peak of energy loss can lie far higher. Over 8 eV ε₁ often grazes zero, so the plasmon can be many eV wide, and another zero could have counted. Its energy hasn't been tested against measurement."], "values": {"unscreened_plasma_energy_of_free_electrons_eV": 4.59, "least_unscreened_plasma_energy_over_polarisations_eV": 4.27, "polarisation_of_plasmon_and_onset": "none, as they are those of the mean ε", "lowest_plasmon_eV": 13.34, "interband_onset_eV": null, "reflectance_percent": {"450 nm": 43, "550 nm": 42, "633 nm": 45, "650 nm": 46}, "permittivity_at_633_nm": {"ε1": 0.74, "ε2": 13}, "interband_ε2": {"0.5 eV": 23, "0.75 eV": 21, "1 eV": 16, "1.25 eV": 11, "1.5 eV": 12, "2 eV": 12, "3 eV": 12, "5 eV": 8.6}, "colour_CIELAB": {"L*": 71, "a*": 2, "b*": 0, "C*": 2}, "sunlight_absorbed_by_an_opaque_piece_percent": 47, "daylight_through_a_10_nm_film_percent": 35, "width_of_hyperbolic_range_eV": 0.0, "absorption_of_a_small_sphere_in_water_um2_per_um3": {"400 to 700 nm": 18, "700 to 1350 nm": 9.4}, "mean_interband_ε2_from_800_to_2500_nm": 16}, "structure": {"cell": {"a": 3.271, "c": 13.236}, "sites": [["Sc", "2g", 0, 0, 0.1143], ["Sc", "2g", 0, 0, 0.3713], ["Ni", "1c", 0.5, 0.5, 0], ["Zn", "1d", 0.5, 0.5, 0.5], ["Zn", "2h", 0.5, 0.5, 0.2436]], "relaxed_in": "r²SCAN", "starting_structure": "a calculated one from the Alexandria database"}, "ground_state": {"method": "r²SCAN", "program": "dft", "energy_above_hull_meV_per_atom": 4, "magnetic_order": "none"}, "notes_on_the_results": {"notes": ["The free electrons' plasma energy is 4.59 eV (4.7 across c and 4.3 along c). The mean ε₁ first rises through zero at 1.47 eV, but with an ε₂ of 12 that is too damped to count as a plasmon. The lowest zero that is sharp, or has little loss, is the plasmon at 13.34 eV.", "Up to 8 eV, the mean ε₂ of the transitions between bands has local peaks of 14 at 1.8 eV and 9.2 at 6.1 eV. It is already over 1 at 0.3 eV, the lowest energy that is looked at, so no onset is given. A clear window, in which it stays under 1 just above the plasmon, is looked for only where the plasmon lies under 5 eV.", "Between 0.5 and 5 eV, a small sphere of it in water absorbs with its most prominent peak at 1.39 eV, where its cross-section for each volume is 13 μm² per μm³ and ε is −1.8 + 10i for the polarisation that absorbs most. By 5 eV that cross-section has risen further, to 57. The sphere's plasmon needs ε₁ near −3.5 and a small ε₂.", "From 1.45 eV to 1.67 eV, ε₁ is negative for one polarisation and positive for another, and that is the widest of several such stretches. But to count as hyperbolic it has to be larger in size than ε₂ in both, and no such range is 0.05 eV wide. Within that stretch it comes nearest at 1.48 eV, where ε is 0.95 + 11i across c and −1.2 + 14i along c."]}, "run_times": {"this_property": ["r²SCAN single point with independent-particle optics (8 atoms, 400 k-points, 120 bands, k·p interpolation between the k-points): 73 s on 4 vCPUs (AMD EPYC)."]}}